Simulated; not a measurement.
{"formula": "Tl6Se2S", "space_group": "C2/m", "property": "electric field gradients and quadrupole couplings", "method": {"name": "r²SCAN+rVV10", "program": "dft", "known_error": "In our tests on 74 crystals, 83 quadrupole couplings of various elements lay typically 10% from the measured ones, and within 25% four times in five, though small ones can be far off."}, "notes": ["The gradients are for atoms at rest. Vzz is the tensor's principal value of largest size. A coupling is the size of eQVzz/h, for the isotope's tabulated quadrupole moment Q (Stone, IAEA, INDC(NDS)-0833, 2021). A site's number counts its element's sites in the structure's order.", "Spin–orbit coupling is left out, which can move the gradients at and beside Tl. In our tests it moved some heavy elements' by next to nothing, and Bi's in Bi₂Se₃ by over half.", "We haven't compared a gradient at Tl1, Tl2 and Tl3 with measurement, so the known error doesn't cover it.", "The remaining notes are on the crystal's structure and ground state.", "Without spin–orbit coupling, a narrow gap in r²SCAN+rVV10 of a compound of Sb, Te, Hg or Tl can be too wide as well as too narrow.", "With spin–orbit coupling a gap in r²SCAN+rVV10 is usually too narrow, so it needn't be nearer the real one than the gap without."], "values": {"sites": {"Tl1": {"Vzz_1e21_V_per_m2": -8.91, "asymmetry": 0.02}, "Tl2": {"Vzz_1e21_V_per_m2": 7.85, "asymmetry": 0.79}, "Tl3": {"Vzz_1e21_V_per_m2": -5.81, "asymmetry": 0.08}, "Se": {"Vzz_1e21_V_per_m2": -4.19, "asymmetry": 0.47}, "S": {"Vzz_1e21_V_per_m2": -2.72, "asymmetry": 0.23, "Vzz_axis": "at 80° to its shortest bond (to Tl)", "isotope": "33S", "quadrupole_coupling_size_MHz": 4.56, "highest_NQR_line_MHz": 2.3}}}, "structure": {"cell": {"a": 13.299, "b": 4.384, "c": 9.448, "beta": 99.51}, "sites": [["Tl", "4i", 0.0498, 0, 0.3056], ["Tl", "4i", 0.3569, 0, 0.3978], ["Tl", "4i", 0.3534, 0, 0.0214], ["Se", "4i", 0.2909, 0, 0.6996], ["S", "2a", 0, 0, 0]], "relaxed_in": "r²SCAN+rVV10", "starting_structure": "a calculated one from the Alexandria database"}, "ground_state": {"method": "r²SCAN+rVV10", "program": "dft", "energy_above_hull_meV_per_atom": 3, "magnetic_order": "none"}, "notes_on_the_results": {"notes": ["By Löwdin's projections, S's p orbital along the axis of Vzz holds 1.57 electrons, and the two across it 1.51 each on average. These counts move charge from anions to cations, so they compare only between sites with like neighbours, and to about 0.03 electron. In our tests an imbalance of under 0.2 electron followed the gradient poorly."]}, "run_times": {"this_property": ["r²SCAN+rVV10 single point with electric field gradients (9 atoms, 162 k-points): 14 s on 16 vCPUs (AMD EPYC).", "r²SCAN+rVV10 single point (9 atoms, 162 k-points): 6 s on 16 vCPUs (AMD EPYC).", "Together these used 5.3 vCPU-minutes."]}}